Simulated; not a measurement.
{"formula": "HgS", "space_group": "F-43m", "property": "shifts of the vibrations at Γ with pressure", "method": {"name": "harmonic modes at Γ, from force constants by displacements in r²SCAN+rVV10, in cells with 2% less and more volume, with the shape and atoms relaxed", "program": "The DFT code, with our own scripts for the modes and their slopes", "known_error": "In our only test on a metal, Sb, the slope was nearly twice the measured one, while in 14 insulators without moments, half of 62 measured slopes, all under 10 cm⁻¹ per GPa, were met within 0.4."}, "notes": ["A Grüneisen parameter is −d ln ν/d ln V, and a slope is that times the frequency over the bulk modulus, both at zero pressure and 0 K.", "In our tests, two codes' Grüneisen parameters differed by up to 0.15 for lines above 170 cm⁻¹, and mostly by up to 0.4 for those from 90 to 150, and none under 90 was compared. For a line near 90 cm⁻¹ that pressure softens fast, they were −5.9 and −4.4.", "The k-points can move a metal's low modes far: in our tests a denser mesh raised one by half in one metal, and made a large imaginary one real in another.", "The values leave out spin–orbit coupling.", "The remaining notes are on the crystal's structure and ground state.", "A real form can lie above another if it is made at high pressure or temperature. DFT can also misrank two forms, as r²SCAN puts rutile above anatase, and hcp Co above bcc."], "caution": "Some of these results are doubtful; see the notes after them.", "structure": {"cell": {"a": 5.895}, "sites": [["Hg", "4a", 0, 0, 0], ["S", "4c", 0.25, 0.25, 0.25]], "relaxed_in": "r²SCAN+rVV10", "starting_structure": "a measured one from the Crystallography Open Database"}, "values": {"highest_mode_slope_cm-1_per_GPa": 7.2, "highest_mode_gruneisen_parameter": 2.7, "least_gruneisen_parameter_of_modes_from_50_cm-1": 2.7, "modes": [{"frequency_cm-1": 166, "symmetry": "T2", "allowed_in": "Raman and infrared", "gruneisen_parameter": 2.7, "slope_cm-1_per_GPa": 7.2, "kinetic_energy_and_motion": "S 86%"}], "bulk_modulus_GPa": 62}, "measured": ["The measured highest zone-centre phonon that isn't an LO mode is about 177 cm⁻¹, by reflectivity, on a film (quoted by Szuszkiewicz et al., Acta Physica Polonica A, 1995).", "A measured frequency includes anharmonicity, which a harmonic one leaves out, and a mode that the measurement doesn't see can lie higher.", "Measured on HgS (phase not stated): bulk modulus 68.6 GPa.", "Measured on HgS (cinnabar): bulk modulus 19.4 GPa (isothermal, powder XRD).", "Measured on HgS (P3221): bulk modulus 19.4 GPa (powder, high-pressure X-ray diffraction to 20 GPa)."], "ground_state": {"method": "r²SCAN+rVV10", "program": "dft", "energy_above_hull_meV_per_atom": 42, "magnetic_order": "none"}, "notes_on_the_results": {"notes": ["If it's really a metal, free electrons largely hide the infrared lines.", "A separate calculation of its harmonic spectrum, by frozen waves, found no imaginary mode at its own wavevectors.", "The remaining notes are on the crystal's structure and ground state.", "The crystal lies 42 meV per atom above another structure of this formula, a measured one (COD 9012082) in space group P3_221.", "The ground state's bands, in r²SCAN+rVV10, touch or overlap only slightly, and that functional can close a real gap."]}, "run_times": {"this_property": ["r²SCAN+rVV10 relaxation in a fixed cell, 3 runs (2 atoms, 16×16×16 k-mesh, 1 step): 8 to 10 s each on 4 vCPUs (AMD EPYC), summing to 26 s.", "r²SCAN+rVV10 finite-difference Γ-point phonons with their ground state, 3 runs (2 atoms, 16×16×16 k-mesh): 18 to 23 s each on 16 vCPUs (AMD EPYC), summing to 62 s.", "Together these used 18 vCPU-minutes."]}}